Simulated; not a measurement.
{"formula": "BaHo2O4", "space_group": "Pnma", "property": "Bader charges", "method": {"name": "r²SCAN, with Bader's analysis of the density", "program": "our DFT code", "known_error": "In our tests on ten compounds of lanthanides with 4f in the core, our DFT code's charge on the lanthanide was 0.03 to 0.08 e higher than VASP's, and no other element's differed by more."}, "notes": ["A Bader charge is not an oxidation state: in a salt it's usually smaller, and in an alloy it also counts how the atoms share the space.", "Our own script averages the atoms' charges, and gives any maximum of the density on a bond between two like atoms of a non-metal or metalloid to those atoms.", "The remaining notes are on the crystal's structure and ground state.", "Ho is calculated as trivalent, with its 4f electrons held in the core, so their moment and levels are left out. Its PAW file is pslibrary's, regenerated with an added f projector that was set by agreement with VASP.", "The gap in r²SCAN is usually too narrow, but the 4f levels that are left out, above all Pr's and Tb's, can really lie inside a wide gap, and make the real one narrower still."], "caution": "The crystal's structure or ground state is in some doubt; see the notes after the results.", "structure": {"cell": {"a": 10.371, "b": 3.432, "c": 12.053}, "sites": [["Ba", "4c", 0.2469, 0.25, 0.1492], ["Ho", "4c", 0.0736, 0.25, 0.3891], ["Ho", "4c", 0.0779, 0.25, 0.8913], ["O", "4c", 0.0701, 0.25, 0.5742], ["O", "4c", 0.2905, 0.25, 0.8423], ["O", "4c", 0.385, 0.25, 0.518], ["O", "4c", 0.4813, 0.25, 0.2828]], "relaxed_in": "r²SCAN", "starting_structure": "a calculated one from the Materials Project"}, "values": {"mean_charges_e": {"Ba": 1.51, "Ho": 2.15, "O": -1.45}, "mean_basin_volumes_Å3": {"Ba": 22.1, "Ho": 13.2, "O": 14.7}}, "ground_state": {"method": "r²SCAN", "program": "our DFT code", "energy_above_hull_meV_per_atom": 0, "magnetic_order_without_4f_moments": "none"}, "notes_on_the_results": {"notes": ["The remaining notes are on the crystal's structure and ground state.", "Learned potentials relaxed some other structures of this formula and put them higher, and DFT didn't calculate them, so one may still be lower."]}, "run_times": {"this_property": ["Our DFT code, r²SCAN single point with Bader charges (28 atoms, 108 k-points): 19 s on 16 vCPUs (AMD EPYC)."]}}